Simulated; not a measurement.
{"formula": "ZnGa3ON3", "space_group": "P1", "property": "point defect", "of": {"defect": "Gd on Zn's site", "site": ["Zn", "1a", 0.6615, 0.8387, 0.7503]}, "method": {"name": "HSE06 supercell at one k-point, with the atoms held where r²SCAN left them after a search in PBEsol, and corrected for its size, with the 4f electrons of Gd held in the core, as many as Gd³⁺ has", "program": "VASP 6.6.1, with our DFT code for the band gap and the permittivities, and pydefect 0.10.1 for the correction", "known_error": "This sort of defect wasn't checked systematically, but donors' levels deeper than 0.1 eV were 0.3 eV from measured ones on average, and anion vacancies' 0.5 eV; any level at which the 4f shell of Gd gains or loses an electron is missing, and so is any charge that needs one."}, "notes": ["Only the nearest neighbours are listed, so longer bonds may be left out.", "The remaining notes are on the crystal's structure and ground state.", "The gap of an oxide of Zn, Cd, In or tetravalent Sn in r²SCAN is often half the real one."], "caution": "Some of these results are doubtful; see the notes after them.", "values": {"host_band_gap_eV": 2.61, "stable_charges": [1, 0], "further_charges_may_be_stable": true, "transition_levels": [{"charges": "+1/0", "above_valence_band_eV": 2.58, "below_conduction_band_eV": 0.03, "kind": "shallow donor"}]}, "structure": {"cell": {"a": 6.395, "b": 6.395, "c": 10.393, "alpha": 90.03, "beta": 90.05, "gamma": 119.99}, "sites": [["Zn", "1a", 0, 0, 0], ["Zn", "1a", 0.1609, 0.8238, 0.2469], ["Zn", "1a", 0.4902, 0.496, 0.4992], ["Zn", "1a", 0.6615, 0.8387, 0.7503], ["Ga", "1a", 0.1494, 0.3239, 0.7559], ["Ga", "1a", 0.1569, 0.3376, 0.2557], ["Ga", "1a", 0.1579, 0.8303, 0.7543], ["Ga", "1a", 0.4832, 0.9973, 0.0055], ["Ga", "1a", 0.4829, 0.487, 0.0044], ["Ga", "1a", 0.5011, 0.0031, 0.5057], ["Ga", "1a", 0.6481, 0.828, 0.2561], ["Ga", "1a", 0.6577, 0.3231, 0.7541], ["Ga", "1a", 0.6584, 0.3285, 0.2543], ["Ga", "1a", 0.983, 0.4841, 0.5039], ["Ga", "1a", 0.985, 0.0023, 0.5061], ["Ga", "1a", 0.9913, 0.4963, 0.0042], ["O", "1a", 0.1554, 0.8286, 0.4501], ["O", "1a", 0.4846, 0.4846, 0.7016], ["O", "1a", 0.6442, 0.8216, 0.9498], ["O", "1a", 0.9831, 1.0011, 0.1995], ["N", "1a", 0.1498, 0.326, 0.4403], ["N", "1a", 0.1599, 0.338, 0.9402], ["N", "1a", 0.16, 0.8228, 0.9407], ["N", "1a", 0.4841, 0.9993, 0.69], ["N", "1a", 0.4898, 0.4957, 0.1915], ["N", "1a", 0.4992, 0.0016, 0.1899], ["N", "1a", 0.6564, 0.3294, 0.9406], ["N", "1a", 0.6594, 0.3262, 0.4404], ["N", "1a", 0.6602, 0.8367, 0.441], ["N", "1a", 0.9837, 0.4865, 0.19], ["N", "1a", 0.9896, 0.4962, 0.6905], ["N", "1a", 0.9998, 0.9996, 0.6908]], "relaxed_in": "r²SCAN", "starting_structure": "a calculated one from the Open Quantum Materials Database"}, "ground_state": {"method": "r²SCAN", "program": "our DFT code", "energy_above_hull_meV_per_atom": 32, "magnetic_order": "none"}, "notes_on_the_results": {"notes": ["Charges from +1 to −1 were calculated, in a supercell of 96 atoms whose images lie 11.1 Å apart. There, at one mean-value k-point, away from Γ, VASP relaxed twelve defect structures with PBEsol, and then, with r²SCAN, the best at each charge that the defect held. A relaxation stops, often at its first step in the second functional, once it is predicted to gain under 4 meV more in the first or 8 meV in the second, and that gain is counted. One that runs out of steps may have up to 50 meV left. The size correction (after Kumagai and Oba) uses a static permittivity of 9.6 to 10.9 by axis. Of three sites it is on the one that is lowest at a charge of +1, by 0.08 and 0.35 eV in PBEsol. Its other charges were started only there, and on another site its levels may differ. Of the four sites that Zn has, only three were calculated.", "VASP then ran HSE06 on two of the defect's structures and on the perfect cell, with the atoms held. Those are the states that were stable in r²SCAN or might become so, and the hybrid hasn't tested any other charge. The valence-band top is the perfect cell's highest level, moved by r²SCAN's step from its k-point to the true top, and the gap of 2.6 eV is HSE06's by our DFT code.", "As the Fermi level rises through the gap, the defect's charge goes from +1 to 0. (+1/0) is shallow: no deeper state of its electron was found, and a hydrogen-like model with a calculated band mass of 0.19 free-electron masses binds it by roughly 0.026 eV. No negative state was found to be stable in the gap.", "Counting from the valence-band top, the study from r²SCAN's energies, in the same gap, has (+1/0) shallow, about 0.026 eV from the conduction-band bottom by a hydrogen-like model.", "At a charge of +1, it has 2 O at 2.15 to 2.20 Å and 2 N at 2.20 Å, where Zn had 2 N at 1.97 Å and 2 O at 2.02 to 2.08 Å.", "In HSE06 some of the charge is in a band at a charge of 0, so that state is left out.", "The 4f electrons of Gd are held in the core, so any band edge, level or trapping that they would bring is left out. At a charge of −1 the extra electrons spread widely from each of the search's usual starting structures that settled in PBEsol, whose conduction band lies too low. So four distorted starting structures were relaxed again at a k-point where that band lies 0.74 eV higher. None gave a settled structure with those electrons localised in the gap. A DX centre isn't ruled out.", "These further numbers aren't settled. A state at a charge of 0 isn't counted, since some of the charge is in a band. If it is counted, then by HSE06's own states, at +1 and 0, (+1/0) lies 0.69 eV inside the conduction band. The energy of so spread an electron depends on the cell. At its one k-point, the perfect crystal's lowest empty level lies 1.01 eV above the conduction-band bottom, and the electron gains up to 0.12 eV by exchange with itself.", "A shallow level's depth isn't the hybrid's own, since the model takes its mass and permittivity from the study in r²SCAN. HSE06 often makes so wide a gap too narrow, by a few tenths of an eV or, in the widest, by over 2 eV, so levels may lie further from one edge or both than is given, and one just inside the true gap may be missed."]}, "run_times": {"this_property": ["Our DFT code, r²SCAN single point (32 atoms, 32 k-points): 27 s on 4 vCPUs (Intel Xeon 6975P-C).", "Our DFT code, HSE06 single point (32 atoms, 32 k-points): 8.1 min on 16 vCPUs (AMD EPYC).", "Our DFT code, r²SCAN single point with band energies (32 atoms, 60 k-points, bands at 4 k-points): 56 s on 16 vCPUs (Intel Xeon).", "Our DFT code, r²SCAN DFPT Γ-point phonons, permittivity and Born charges with their ground state (32 atoms, 60 k-points, 120-point k-mesh for the density and further k-points of its own for the field's response): 13 min on 16 vCPUs (AMD EPYC).", "pydefect, finite-size charge corrections, 12 runs: 2 to 3 s each on 4 vCPUs, summing to 27 s.", "Its runs, timed or not, include those on the perfect crystal, and the semilocal search for the defect's structures."]}}